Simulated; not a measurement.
{"formula": "SiO2", "space_group": "Pmmn", "property": "orbital make-up of the electronic states", "method": {"name": "r²SCAN, with Löwdin's projections of the states", "program": "our DFT code", "known_error": "In our tests on 61 crystals, our DFT code and VASP agreed within 0.05 eV on a centre and 1 point on a share nine times in ten, but another choice of orbitals often changes a share by 10 to 60% of itself, and typically moves a centre by 0.1 eV, or by 0.3 for an early metal's d and 0.7 for a metal's p."}, "notes": ["Our DFT code projects the states on free atoms' orbitals, made orthogonal by Löwdin's method, and our own script averages over energy, so counts and shares are approximate.", "A shell's centre is the mean energy of the middle 80% of its filled states, over all its element's atoms, and its marks are the means around their 10% and 90% points. Its count includes its share of the bonds, so a formally empty shell has one too.", "What a shell has below the lowest energy that is counted, as in the 2s bands of N, O and F, is left out, so its count can be short.", "Energies are from the valence-band top, and states are counted down to −12 eV. A shell may have gaps between its marks, so its centre is a mean and needn't be a level. Weight in a distant band can pull a mark far out, and the centre too.", "The shares of the highest filled and the lowest empty state are means over any states that are degenerate with them. Those within 0.3 eV can differ, since a flatter band nearby can outweigh that state.", "The remaining notes are on the crystal's structure and ground state.", "The gap in r²SCAN is typically 20 to 30% too narrow, by our tests."], "caution": "Some of these results are doubtful; see the notes after them.", "values": {"filled_shells": {"Si 3p": {"electrons_per_atom": 0.9, "centre_eV": -4.78, "lower_mark_eV": -7.1, "upper_mark_eV": -1.9}, "O 2p": {"electrons_per_atom": 5.2, "centre_eV": -2.89, "lower_mark_eV": -7.1, "upper_mark_eV": -0.6}}, "shares_within_0.3_eV_of_the_valence_band_top_percent": {"O 2p": 99, "the rest": 1}, "shares_within_0.3_eV_of_the_conduction_band_bottom_percent": {"Si 3p": 8, "O 2p": 2, "the rest": 90}, "shares_of_the_highest_filled_state_percent": {"O 2p": 99, "the rest": 1}, "shares_of_the_lowest_empty_state_percent": {"O 2p": 2, "Si 3p": 1, "the rest": 98}}, "structure": {"origin_choice": 2, "cell": {"a": 5.235, "b": 21.942, "c": 11.331}, "sites": [["Si", "2a", 0.25, 0.25, 0.3032], ["Si", "2b", 0.25, 0.75, 0.5331], ["Si", "4e", 0.25, 0.0421, 0.9899], ["Si", "4e", 0.25, 0.0773, 0.7242], ["Si", "4e", 0.25, 0.1173, 0.2262], ["Si", "4e", 0.25, 0.5633, 0.6485], ["Si", "4e", 0.25, 0.6221, 0.4011], ["O", "4c", 0, 0, 0], ["O", "4e", 0.25, 0.0084, 0.6753], ["O", "4e", 0.25, 0.0777, 0.8661], ["O", "4e", 0.25, 0.0918, 0.0937], ["O", "4e", 0.25, 0.1906, 0.2198], ["O", "4e", 0.25, 0.5729, 0.5075], ["O", "4e", 0.25, 0.6904, 0.451], ["O", "4f", 0.0003, 0.25, 0.3854], ["O", "8g", 0.0002, 0.0944, 0.2959], ["O", "8g", 0.0001, 0.6124, 0.3212]], "relaxed_in": "r²SCAN", "starting_structure": "a calculated one from the Materials Project"}, "ground_state": {"method": "r²SCAN", "program": "our DFT code", "energy_above_hull_meV_per_atom": 20, "magnetic_order": "none"}, "notes_on_the_results": {"notes": ["The rest of the states lies in shells that aren't named, such as most elements' outer s, or in no orbital, as between the atoms. At the conduction-band bottom it is so large that the named shells are a poor description.", "The remaining notes are on the crystal's structure and ground state.", "The crystal lies 20 meV per atom above another structure of this formula, a measured one (COD 9005017) in space group P3_221."]}, "run_times": {"this_property": ["Our DFT code, r²SCAN single point with density of states (72 atoms, 45 k-points, 165-point k-mesh for the density of states): 3.3 min on 16 vCPUs (AMD EPYC)."]}}